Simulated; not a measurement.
{"formula": "Ag3Zn2", "space_group": "Immm", "property": "Bader charges", "method": {"name": "r²SCAN, with Bader's analysis of the density", "program": "our DFT code", "known_error": "In our tests on over 100 crystals, our DFT code's and VASP's mean charges of an element differed by 0.01 e in the median, and by about 0.3 e at most, in perchlorates, where our DFT code's match a calculation with all the electrons."}, "notes": ["Sites are numbered by element in the order of the structure's list, and are given only where an element's atoms differ by 0.05 e or more.", "A Bader charge is not an oxidation state: in a salt it's usually smaller, and in an alloy it also counts how the atoms share the space.", "Our own script averages the atoms' charges, and gives any maximum of the density on a bond between two like atoms of a non-metal or metalloid to those atoms.", "Electrons between the atoms, as in an electride, count as an atom's unless the density has a maximum there."], "structure": {"cell": {"a": 2.99, "b": 3.558, "c": 14.936}, "sites": [["Ag", "2a", 0, 0, 0], ["Ag", "4i", 0, 0, 0.194], ["Zn", "4i", 0, 0, 0.4002]], "relaxed_in": "r²SCAN", "starting_structure": "a calculated one from the Alexandria database"}, "values": {"mean_charges_e": {"Ag": -0.2, "Zn": 0.3}, "charges_of_unlike_sites_e": {"Ag1": -0.27, "Ag2": -0.17}, "mean_basin_volumes_Å3": {"Ag": 17.6, "Zn": 13.3}}, "ground_state": {"method": "r²SCAN", "program": "our DFT code", "energy_above_hull_meV_per_atom": 17, "magnetic_order": "none"}, "run_times": {"this_property": ["Our DFT code, r²SCAN single point with Bader charges (5 atoms, 1,296 k-points): 35 s on 4 vCPUs (Intel Xeon)."]}}